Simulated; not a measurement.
{"formula": "YHf2Sn", "space_group": "Cmcm", "property": "Mössbauer parameters", "of": {"nucleus": "119Sn"}, "method": {"name": "r²SCAN", "program": "dft", "known_error": "In our tests its isomer shifts missed 27 measured ones by 0.12 mm/s on average, and its splittings were typically a quarter off, and too large for tin(II)."}, "notes": ["The parameters are for atoms at rest. Velocities are for the γ ray of 23.87 keV. The splitting has the sign of eQVzz, for the excited level's tabulated quadrupole moment Q of −132 mb (Stone, IAEA, INDC(NDS)-0833, 2021).", "The hyperfine field rests on the calculated magnetic order, leaves out its orbital and dipolar parts, and isn't given as a value. At Sb in Pd₂MnSb it was 15% too large (Phys. Rev. C 13, OSTI 7362589).", "The isomer shift is against CaSnO₃ or SnO₂, from the density at the nucleus by a straight line that is fitted to the measured shifts of 27 sites. How well it ranks similar crystals hasn't been tested.", "Spin–orbit coupling is left out, which can move the gradients at and beside Hf and Sn. In our tests it moved some heavy elements' by next to nothing, and Bi's in Bi₂Se₃ by over half.", "The gradients are those of the magnetic state, whose order, uneven filling of the orbitals or slight distortion can give a site a gradient or an asymmetry that the structure's symmetry forbids."], "caution": "The crystal's structure or ground state is in some doubt; see the notes after the results.", "structure": {"cell": {"a": 4.369, "b": 21.06, "c": 4.383}, "sites": [["Y", "4c", 0, 0.1894, 0.25], ["Hf", "4c", 0, 0.5501, 0.25], ["Hf", "4c", 0, 0.9484, 0.25], ["Sn", "4c", 0, 0.3414, 0.25]], "relaxed_in": "r²SCAN", "starting_structure": "a guess, made by putting other elements into another crystal's structure, and relaxing or resizing it with learned potentials"}, "values": {"sites": {"Sn": {"isomer_shift_mm_per_s": 1.7, "quadrupole_splitting_mm_per_s": -0.07, "Vzz_1e21_V_per_m2": 0.83, "asymmetry": 0.75, "Vzz_axis": "along b (towards a neighbouring Y)", "contact_hyperfine_field_T": null}}}, "ground_state": {"method": "r²SCAN", "program": "dft", "energy_above_hull_meV_per_atom": 0, "magnetic_order": "ferromagnetic", "kind_of_order_is_decided_in_this_method": false}, "notes_on_the_results": {"notes": ["At Sn the calculation gives a contact hyperfine field of −2.8 T, counted as positive along the crystal's net spin moment.", "By Löwdin's projections, Sn's valence shell holds 1.35 s and 3.40 p electrons, of which the p orbital along the axis of Vzz holds 1.15 electrons, and the two across it 1.12 each on average. These counts move charge from anions to cations, so they compare only between sites with like neighbours, and to about 0.03 electron. In our tests an imbalance of under 0.2 electron followed the gradient poorly. In a few test crystals an s electron was worth about +3.6 mm/s of shift, and a p electron −0.4.", "The remaining notes are on the crystal's structure and ground state.", "The magnetic order is undecided, since the lowest states are too close to rank with confidence. DFT often gives a metal weak moments that the real one lacks, so this one's may not be real."]}, "run_times": {"this_property": ["r²SCAN single point with electric field gradients, 2 runs (8 atoms, spin-polarised): 74 s (900 k-points) and 2.0 min (1,920 k-points) on 16 vCPUs (AMD EPYC).", "r²SCAN single point (8 atoms, 480 k-points, spin-polarised): 46 s on 16 vCPUs (AMD EPYC).", "Together these used 64 vCPU-minutes."]}}